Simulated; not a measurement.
{"formula": "BiScO3", "space_group": "R3c", "property": "piezoelectric response", "method": {"name": "r²SCAN, from the Berry phases and stresses of strained cells, the Born charges and the vibrations at Γ, at 0 K", "program": "dft", "known_error": "In our tests of r²SCAN on three crystals like wurtzite, d₃₃ was 2 to 20% from the measured one, and a soft crystal's coefficients, or those whose electrons' and atoms' parts largely cancel, can be much further off."}, "notes": ["The coefficients are the independent ones of one domain, in Voigt's notation, with x along a and y in the plane of a and b. e is for a held strain, and d for a free crystal. Both change sign in the inverted crystal.", "The values leave out spin–orbit coupling.", "The remaining notes are on the crystal's structure and ground state.", "With spin–orbit coupling a gap in r²SCAN is usually too narrow, so it needn't be nearer the real one than the gap without."], "values": {"largest_longitudinal_e_C_per_m2": 4.92, "largest_longitudinal_d_pC_per_N": 74.9, "largest_shear_d_pC_per_N": 139, "size_of_hydrostatic_d_pC_per_N": 38.6, "largest_longitudinal_g_mV_m_per_N": 112, "largest_thickness_coupling_k2_percent": 41.8, "largest_shear_thickness_coupling_k2_percent": 46.7, "largest_clamped_film_e31f_C_per_m2": 4.83, "largest_harvesting_figure_GPa": 38.1, "e_C_per_m2": {"e15": 2.83, "e22": 1.69, "e31": 3.26, "e33": 2.94}, "d_pC_per_N": {"d15": 114, "d22": 40.2, "d31": 9.9, "d33": 18.9}, "elastic_constants_GPa": {"C11": 183, "C12": 87.4, "C13": 31.1, "C33": 123, "C44": 38.2, "C14": 18.9}}, "structure": {"cell": {"a": 5.756, "c": 14.423}, "sites": [["Bi", "6a", 0, 0, 0], ["Sc", "6a", 0, 0, 0.2148], ["O", "18b", 0.1013, 0.359, 0.2772]], "relaxed_in": "r²SCAN", "starting_structure": "a calculated one from the Materials Project"}, "ground_state": {"method": "r²SCAN", "program": "dft", "energy_above_hull_meV_per_atom": 27, "magnetic_order": "none"}, "notes_on_the_results": {"notes": ["The longitudinal e is largest in size along (x, y, z) = (0.00, 0.80, 0.60), at +4.92 C/m². Of that, −0.17 comes from the electrons with the atoms held, and +5.09 from the atoms' shifts.", "A plate's most nearly longitudinal thickness vibration has a coupling k² of up to 41.8%, with the plate's normal along (x, y, z) = (0.00, 0.69, 0.73). Along it, the static permittivity with the cell held is 32.6, and the stiffness against stretching is 111 GPa. A shear thickness vibration's k² is up to 46.7%, with the normal along a. Its motion is along (x, y, z) = (0.00, 0.85, −0.53), with an e of 2.94 C/m² in size and a stiffness at zero field of 28.0 GPa. The static permittivity along that normal is 39.7.", "In a film that its substrate holds in the plane, the transverse coefficient e₃₁,f, which is the charge on its faces for a stretch in the plane, is up to 4.83 C/m² in size, with the film's normal along (x, y, z) = (0.00, −1.00, 0.04). With that normal, e₃₁,f is +4.83 C/m² for a stretch along (x, y, z) = (1.00, 0.00, 0.00), against +0.23 for one across that. Of the +4.83, 0.00 comes from the electrons with the atoms held, and +4.83 from the atoms' shifts. The harvesting figure e₃₁,f²/ε is up to 38.1 GPa, with the normal along (x, y, z) = (0.00, −1.00, 0.07), where e₃₁,f is 4.82 C/m² in size and the film's relative permittivity is 68.8.", "In size, the largest longitudinal d is 74.9 pC/N, along (x, y, z) = (0.00, 0.88, 0.48). The largest voltage coefficient g of a plate with electrodes on its faces, which is d over the free crystal's permittivity, both along its normal, is 112 mV m/N, along (x, y, z) = (0.00, 0.77, 0.64). The largest shear coefficient of any cut is 139 pC/N in size, with the field along a, and the shear in a plane that contains the field. The hydrostatic coefficient, which is the polarisation that an equal pressure on all sides gives, is 38.6 pC/N in size. For a field along the polar axis, in whichever sense gives the larger result, the least of the three principal strain coefficients is 9.9 pC/N, so the crystal swells in every direction.", "The remaining notes are on the crystal's structure and ground state.", "Without spin–orbit coupling, a wide gap in r²SCAN of an oxide of Bi is typically within about 10% of the measured edge of absorption."]}, "run_times": {"this_property": ["r²SCAN DFPT Γ-point phonons, permittivity and Born charges with their ground state (10 atoms, 4×4×4 k-mesh, further k-points of its own for the field's response): 18 s on 16 vCPUs (AMD EPYC).", "r²SCAN single point with Berry-phase polarisation, 5 runs (10 atoms, 5×5×5 k-mesh): 10 to 15 s each on 4 vCPUs (AMD EPYC), summing to 70 s.", "Together these used 9.5 vCPU-minutes."]}}